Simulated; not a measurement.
{"material": "amorphous Co₄₂Fe₂₇Ta₁₈Ni₁₃", "nominal_atomic_percent": {"Co": 42.0, "Fe": 27.0, "Ni": 13.0, "Ta": 18.0}, "how_its_cells_were_made": "The learned potential PET-OMat-S 1.0 cooled 4 melts of about 100 atoms (starting temperature 1900 to 2000 K) at 15 to 47 K/ps, with its pressure corrected to DFT's, to 45% of their starting temperature, and then to 300 K in a few ps. VASP, in r²SCAN at one k-point, with collinear spin from a ferromagnetic start, then relaxed each glass's atoms and volume at 0 K. So fast a quench leaves more disorder than a real glass has, and the composition may really crystallise or unmix.", "cell": "Number 2 of 4. One cell's values scatter about the glass's.", "atoms_in_the_cell": {"Co": 42, "Fe": 27, "Ni": 13, "Ta": 18}, "structure": {"method": "A learned potential's quench, relaxed in r²SCAN by VASP.", "cubic_cell_side_angstrom": 10.72, "positions_angstrom": {"Co": [[6.9, 8.46, 9.51], [8.42, 3.7, 9.42], [1.39, 8.4, 6.0], [10.01, 2.85, 5.03], [3.32, 4.14, 6.46], [6.54, 4.38, 3.77], [2.07, 6.4, 9.32], [1.55, 5.97, 6.8], [6.93, 2.82, 7.67], [5.39, 2.56, 5.57], [4.51, 0.94, 0.48], [5.0, 3.23, 0.63], [5.13, 8.72, 7.71], [0.94, 2.32, 3.62], [5.13, 9.08, 4.89], [0.77, 5.59, 2.23], [1.51, 4.56, 4.59], [8.07, 5.32, 7.48], [2.27, 4.07, 8.61], [1.07, 3.44, 6.71], [2.94, 2.57, 4.6], [1.46, 8.86, 10.1], [2.76, 8.07, 7.94], [1.59, 0.26, 5.09], [8.67, 7.64, 8.17], [6.18, 6.66, 8.32], [5.96, 0.12, 9.23], [2.86, 1.12, 2.45], [1.71, 0.39, 0.26], [5.55, 9.32, 0.53], [8.15, 9.59, 5.05], [4.96, 5.26, 2.22], [4.04, 0.53, 4.58], [9.0, 1.85, 0.14], [1.5, 10.14, 7.64], [7.96, 5.9, 4.96], [3.83, 5.0, 10.45], [9.94, 0.64, 4.64], [3.15, 9.46, 1.12], [4.21, 4.52, 4.37], [2.76, 2.58, 10.7], [9.76, 7.31, 6.03]], "Fe": [[1.41, 4.61, 0.05], [9.84, 4.28, 0.63], [8.08, 10.41, 10.13], [9.46, 1.91, 2.41], [9.38, 3.25, 7.31], [9.09, 6.45, 1.37], [0.2, 6.64, 10.69], [7.86, 3.66, 5.58], [2.05, 1.4, 8.78], [0.79, 6.78, 4.36], [8.57, 1.28, 8.41], [8.93, 10.15, 2.89], [0.75, 0.12, 2.72], [8.1, 1.21, 5.98], [8.97, 7.61, 3.62], [9.58, 8.48, 10.11], [6.75, 8.86, 3.16], [8.25, 6.05, 9.93], [0.72, 2.42, 1.28], [10.06, 10.58, 0.82], [0.4, 7.9, 8.2], [7.14, 6.4, 2.62], [0.17, 1.35, 6.9], [4.01, 5.73, 8.2], [7.98, 8.58, 1.16], [3.05, 1.49, 6.69], [4.14, 7.8, 9.81]], "Ni": [[10.67, 9.13, 4.33], [10.55, 0.09, 9.22], [3.38, 9.74, 6.33], [7.54, 9.84, 7.64], [6.46, 0.38, 4.24], [2.97, 6.31, 3.46], [6.7, 2.16, 10.07], [4.71, 7.82, 2.46], [4.84, 10.32, 2.58], [7.69, 2.27, 3.7], [10.12, 5.06, 5.85], [6.17, 4.5, 9.37], [5.58, 6.57, 4.36]], "Ta": [[3.69, 7.11, 5.83], [5.78, 4.9, 6.46], [7.02, 0.64, 1.49], [0.13, 2.66, 9.4], [5.18, 2.34, 2.97], [5.94, 6.56, 0.33], [7.35, 3.9, 1.23], [3.63, 10.29, 9.13], [6.94, 7.77, 6.18], [0.28, 8.36, 1.85], [4.5, 2.66, 8.63], [2.8, 3.94, 2.24], [9.87, 9.77, 6.83], [2.66, 9.02, 3.7], [2.77, 6.9, 1.08], [10.43, 5.42, 8.5], [9.46, 4.62, 3.31], [5.58, 0.32, 6.7]]}}, "density": {"method": "The volume that VASP's r²SCAN gave after the learned potential's quench.", "known_error": "Against 31 measured amorphous metals it was 3% high on average, and its root-mean-square error in a change was 9%.", "g_per_cm3": 10.8}}